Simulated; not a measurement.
{"material": "amorphous As₁₀Se₆₀S₃₀", "nominal_atomic_percent": {"As": 10.0, "S": 30.0, "Se": 60.0}, "how_its_cells_were_made": "A learned potential (a NEP) cooled 6 melts of about 100 atoms (starting temperature 1200 K) at 0.7 K/ps, under 0.3 GPa, and another, PET-MAD, annealed them. VASP, in r²SCAN+rVV10 without spin, then relaxed each glass's atoms and volume at 0 K. The melts were cooled under a load, which was chosen to bring six trial glasses near their measured densities. So fast a quench leaves more disorder than a real glass has, and the composition may really crystallise or unmix.", "cell": "Number 1 of 6. One cell's values scatter about the glass's.", "atoms_in_the_cell": {"As": 10, "S": 30, "Se": 60}, "structure": {"method": "A learned potential's quench, last relaxed in r²SCAN+rVV10 by our DFT code.", "cubic_cell_side_angstrom": 14.502, "positions_angstrom": {"As": [[2.49, 0.95, 10.64], [4.43, 3.27, 0.03], [8.01, 2.84, 10.97], [9.79, 13.97, 1.78], [14.18, 7.18, 4.12], [14.34, 1.71, 12.81], [3.06, 3.48, 6.06], [7.2, 3.77, 2.31], [12.62, 10.76, 1.21], [9.78, 1.27, 5.63]], "S": [[10.43, 1.44, 0.83], [9.57, 12.75, 12.66], [5.95, 11.22, 2.12], [10.49, 4.17, 7.42], [5.07, 7.92, 9.91], [2.37, 1.24, 2.81], [13.15, 10.84, 3.44], [4.57, 10.15, 7.24], [4.62, 10.22, 3.32], [13.36, 7.4, 11.59], [5.35, 4.81, 1.41], [8.68, 11.79, 9.3], [13.15, 5.77, 8.85], [5.75, 14.5, 11.69], [1.58, 2.59, 7.49], [5.23, 1.11, 7.64], [1.6, 7.7, 5.27], [12.55, 11.12, 9.55], [7.65, 4.73, 9.77], [8.37, 8.56, 9.29], [8.02, 10.22, 10.45], [14.37, 10.31, 10.01], [9.86, 8.71, 1.04], [14.25, 12.06, 0.35], [1.95, 0.84, 12.86], [4.21, 13.88, 10.54], [2.44, 11.48, 12.49], [4.71, 3.15, 10.99], [8.11, 1.23, 9.33], [8.28, 8.84, 2.3]], "Se": [[6.71, 4.02, 4.71], [0.22, 1.88, 5.87], [8.4, 13.15, 14.45], [9.32, 9.12, 13.39], [2.77, 8.5, 14.41], [8.05, 5.81, 5.4], [14.05, 4.8, 4.54], [11.75, 12.85, 6.33], [6.13, 1.5, 0.28], [4.4, 4.7, 7.69], [10.52, 8.04, 9.49], [11.76, 1.14, 4.18], [0.94, 8.26, 7.29], [4.42, 1.44, 5.67], [2.63, 13.95, 1.62], [0.88, 4.35, 2.58], [11.55, 9.7, 8.17], [10.77, 0.16, 7.52], [7.96, 10.95, 3.01], [10.22, 5.0, 5.29], [1.18, 8.46, 1.62], [12.95, 13.89, 0.31], [12.63, 3.94, 7.58], [3.45, 11.74, 4.44], [10.85, 8.16, 4.46], [14.19, 2.51, 10.54], [10.41, 3.44, 10.99], [8.88, 5.3, 14.23], [12.54, 4.02, 13.81], [10.83, 2.67, 2.66], [11.05, 5.96, 13.74], [5.35, 4.49, 12.64], [8.76, 5.55, 2.15], [10.76, 10.86, 12.83], [3.62, 10.68, 14.16], [1.18, 13.64, 9.77], [13.78, 0.53, 9.29], [6.38, 11.24, 6.57], [8.49, 13.81, 5.05], [5.03, 14.2, 13.82], [1.76, 12.14, 2.88], [11.12, 10.53, 4.2], [6.9, 12.68, 8.35], [3.47, 10.88, 10.64], [13.54, 8.57, 0.63], [0.75, 6.25, 8.52], [3.31, 4.36, 9.73], [0.7, 14.16, 5.32], [9.28, 5.51, 11.21], [14.49, 5.26, 14.14], [12.82, 14.37, 12.51], [14.13, 9.42, 12.04], [4.93, 8.04, 7.68], [3.1, 8.49, 10.65], [7.28, 2.15, 7.55], [12.7, 7.85, 5.87], [14.01, 12.84, 6.9], [0.42, 2.18, 2.02], [0.49, 5.94, 11.93], [7.77, 0.1, 2.96]]}}, "density": {"method": "The volume that VASP's r²SCAN+rVV10 gave after the learned potential's quench.", "known_error": "It was about 4% under the measured density in 32 chalcogenide glasses and films.", "g_per_cm3": 3.51}, "thermal_conductivity": {"method": "Calculated by the harmonic theory of Allen and Feldman, in r²SCAN+rVV10 without spin, by our plane-wave PAW DFT code. That relaxed the cell's atoms again at its volume, to 0.003 eV/Å, and found its force constants by perturbation theory, at 300 eV and Γ. They were interpolated to 4×4×4 wavevectors, with the long-ranged forces of the Born charges. A mode's diffusivity sums its couplings to the others by the heat flux, and we gave that sum's delta function a Gaussian's standard deviation of 0.41 meV, which is four spacings of the lower half of the modes. The modes have Bose–Einstein statistics, and the structure is frozen at every temperature. Anharmonicity, the long free paths of sound waves, any electrons' heat and a film's interfaces are left out.", "known_error": "It usually reads low, and it failed its check on changes. For about 35 chalcogenide glasses and films at room temperature, it gave a median of about 0.75 of the measured value, and 0.6 to 1.15 for eight in ten. Most bulk selenides read about 0.7, as did Ge₂Sb₂Te₅, the best-measured film, while one laboratory's films and two Te-rich glasses mostly read high. It followed the changes among bulk Ge–Ga–Se glasses, but among like tellurides it did worse than assuming none. Other temperatures are unchecked, and many such glasses soften or crystallise below 600 K.", "cautions": ["Some of these results are doubtful; see the notes after them."], "at_300_k_w_per_m_k": 0.125, "along_x_y_and_z_at_300_k_w_per_m_k": [0.115, 0.112, 0.147], "by_temperature_w_per_m_k": {"100 K": 0.117, "150 K": 0.121, "200 K": 0.123, "250 K": 0.124, "300 K": 0.125, "400 K": 0.125, "500 K": 0.125, "600 K": 0.126}, "notes_on_the_results": {"cautions": ["In this cell, some interpolated modes away from Γ are imaginary, and are left out."]}}, "dielectric_response": {"method": "Perturbation theory in r²SCAN+rVV10 by our DFT code, on one shifted k-point, with the ions' part from the harmonic modes at Γ. One soft mode can dominate that part in a cell.", "known_error": "These weren't checked against measurements, and defect levels in a quenched cell's gap can inflate them. In 99 chalcogenide cells the electronic constant was a median 6% above that of a method in VASP, and the static one 9%.", "electronic_dielectric_constant": 6.18, "static_dielectric_constant": 7.57, "mean_born_charges_e": {"As": 1.55, "S": -0.45, "Se": -0.03}}, "run_times": ["r²SCAN+rVV10 relaxation, perturbation theory with a field and Allen–Feldman sums in our DFT code (100 atoms): 915 s on 16 vCPUs (AMD EPYC)."]}